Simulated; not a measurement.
{"formula": "ScAuP2", "space_group": "P4/nmm", "property": "optical response and colour of a metal", "method": {"name": "r²SCAN", "program": "dft", "known_error": "In our tests on 21 metals, its reflectance near 633 nm missed the measured one by 4 percentage points in the median, but by 19 to 28 in copper, TiN and AuAl₂, and in an earlier test by 38 in VN."}, "notes": ["The spectrum is that of independent particles, without local fields or spin–orbit coupling. The free electrons' damping isn't calculated, but taken as 0.1 eV. The transitions between bands are smeared by 0.1 eV, and their lifetimes, which would smooth peaks and dips, are left out.", "A reflectance is a flat surface's at normal incidence, and the colour is that of its mirror reflection in daylight. They and ε are means over polarisations. The film is free-standing and has that mean ε, and the sunlight is AM1.5G. The sphere is far smaller than the wavelength, and a value for a range is a mean over photon energy. The dip is the lowest clear local minimum from 390 to 750 nm, and its place is only rough.", "r²SCAN puts the filled d bands of Au too high, so any transitions from them begin too low, in a true metal by some tenths of an eV.", "The lowest plasmon is taken as the first energy at which ε₁ rises through zero with an ε₂ under 2, or under 5 if that zero is sharp. The strongest peak of energy loss can lie far higher. Over 8 eV ε₁ often grazes zero, so the plasmon can be many eV wide, and another zero could have counted. Its energy hasn't been tested against measurement."], "structure": {"origin_choice": 2, "cell": {"a": 3.734, "c": 9.827}, "sites": [["Sc", "2c", 0.25, 0.25, 0.2843], ["Au", "2a", 0.75, 0.25, 0], ["P", "2b", 0.75, 0.25, 0.5], ["P", "2c", 0.25, 0.25, 0.7972]], "relaxed_in": "r²SCAN", "starting_structure": "a guess, made by putting other elements into a known structure and scaling its cell"}, "values": {"unscreened_plasma_energy_of_free_electrons_eV": 4.85, "least_unscreened_plasma_energy_over_polarisations_eV": 2.2, "polarisation_of_plasmon_and_onset": "across c", "lowest_plasmon_eV": 17.36, "interband_onset_eV": null, "reflectance_percent": {"450 nm": 47, "550 nm": 55, "633 nm": 53, "650 nm": 53}, "permittivity_at_633_nm": {"ε1": 5.1, "ε2": 23}, "dip_in_reflectance": {"wavelength_nm": 460, "reflectance_percent": 47}, "interband_ε2": {"0.5 eV": 22, "0.75 eV": 22, "1 eV": 21, "1.25 eV": 20, "1.5 eV": 21, "2 eV": 24, "3 eV": 16, "5 eV": 7.8}, "colour_CIELAB": {"L*": 78, "a*": -1, "b*": 7, "C*": 7}, "sunlight_absorbed_by_an_opaque_piece_percent": 43, "daylight_through_a_10_nm_film_percent": 22, "width_of_hyperbolic_range_eV": 0.06, "absorption_of_a_small_sphere_in_water_um2_per_um3": {"400 to 700 nm": 15, "700 to 1350 nm": 5.2}, "mean_interband_ε2_from_800_to_2500_nm": 21}, "ground_state": {"method": "r²SCAN", "program": "dft", "energy_above_hull_meV_per_atom": 311, "magnetic_order": "none"}, "notes_on_the_results": {"notes": ["The free electrons' plasma energy is 4.85 eV (5.7 across c and 2.2 along c). The plasmon is given for light polarised across c, where the crystal conducts best. That polarisation's ε₁ first rises through zero at 1.89 eV, but with an ε₂ of 16 that is too damped to count as a plasmon. The lowest zero that is sharp, or has little loss, is the plasmon at 17.36 eV.", "For light polarised across c, the ε₂ of the transitions between bands is already over 1 at 0.3 eV, the lowest energy that is looked at, so no onset is given. A clear window, in which it stays under 1 just above the plasmon, is looked for only where the plasmon lies under 5 eV.", "At 633 nm, depending on the polarisation, it reflects 51% across c and 59% along c, a contrast of 8 points.", "The absorption of a small sphere of it in water has no strong, clear peak between 0.5 and 5 eV, but rises to 64 μm² per μm³ by 5 eV. The sphere's plasmon needs ε₁ near −3.5 and a small ε₂.", "From 0.75 eV to 0.81 eV the crystal is hyperbolic: ε₁ is negative for one polarisation and positive for another, and in both larger in size than ε₂. The loss matters least at 0.79 eV, where ε is −35 + 33i across c and 18 + 17i along c. Its lower end is set by the positive ε₁, and just beyond it ε is 17 + 17i along c. Its upper end is set by the negative ε₁, and just beyond it ε is −32 + 32i across c.", "The remaining notes are on the crystal's structure and ground state.", "The crystal's relaxation began in space group Cmme with 8 atoms in the primitive cell, and ended within 0.03 Å of the higher symmetry of space group P4/nmm."]}, "run_times": {"this_property": ["r²SCAN single point with independent-particle optics (8 atoms, 432 k-points, 93 bands, k·p interpolation between the k-points): 69 s on 4 vCPUs (AMD EPYC)."]}}